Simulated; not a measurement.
{"formula": "YAg2Al", "space_group": "Fm-3m", "property": "plasma frequency and Fermi velocity", "method": {"name": "r²SCAN", "program": "The DFT code and BoltzTraP2 26.3.1", "known_error": "In our tests on 28 metals, its plasma frequencies missed the measured ones by 13% in the median and were mostly too high, most of all in the magnets Fe and FeSn, at 1.7 and 2.6 times the measured."}, "notes": ["BoltzTraP2 interpolated the bands from 220 irreducible k-points. The sums over the Fermi surface are at 300 K, without spin–orbit coupling. The plasma frequency is Drude's, unscreened. All electrons are taken to have one mean free path λ, which isn't calculated. Correlations that make electrons heavier are left out."], "structure": {"cell": {"a": 6.8}, "sites": [["Y", "4a", 0, 0, 0], ["Ag", "8c", 0.25, 0.25, 0.25], ["Al", "4b", 0.5, 0.5, 0.5]], "relaxed_in": "r²SCAN", "starting_structure": "a calculated one from the Alexandria database"}, "values": {"plasma_frequency_eV": 5.01, "rms_fermi_velocity_1e5_m_per_s": 7.51, "resistivity_times_mean_free_path_1e-16_ohm_m2": 15.3}, "ground_state": {"method": "r²SCAN", "program": "dft", "energy_above_hull_meV_per_atom": 51, "magnetic_order": "none"}, "notes_on_the_results": {"notes": ["On their own k-mesh, these sums have 0.34 states per eV and atom at the Fermi level."]}, "run_times": {"this_property": ["r²SCAN single point with band energies, 5 runs (4 atoms, 8×8×8 k-mesh): from 4 s (bands at 45 k-points) to 13 s (bands at 320 k-points) on 4 vCPUs (AMD EPYC), summing to 41 s.", "BoltzTraP2, band interpolation and Boltzmann transport, 3 runs (4 atoms, 4 bands): from 9 s (104 irreducible k-points) to 11 s (220 irreducible k-points) on 4 vCPUs (AMD EPYC), summing to 30 s.", "Together these used 4.7 vCPU-minutes."]}}